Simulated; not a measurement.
{"formula": "EuCu2Si2", "space_group": "I4/mmm", "property": "optical response and colour of a metal", "method": {"name": "r²SCAN", "program": "dft", "known_error": "In our tests on 21 metals, its reflectance near 633 nm missed the measured one by 4 percentage points in the median, but by 19 to 28 in copper, TiN and AuAl₂, and in an earlier test by 38 in VN."}, "notes": ["The spectrum is that of independent particles, without local fields or spin–orbit coupling. The free electrons' damping isn't calculated, but taken as 0.1 eV. The transitions between bands are smeared by 0.1 eV, and their lifetimes, which would smooth peaks and dips, are left out.", "A reflectance is a flat surface's at normal incidence, and the colour is that of its mirror reflection in daylight. They and ε are means over polarisations. The film is free-standing and has that mean ε, and the sunlight is AM1.5G. The sphere is far smaller than the wavelength, and a value for a range is a mean over photon energy.", "r²SCAN puts the filled d bands of Cu too high, so any transitions from them begin too low, in a true metal by some tenths of an eV. These are the figures of the magnetic order that is given, and can change much with that order. The plasma energy and colour can be far off if the moments are false. r²SCAN misplaces the f levels of Eu, so the transitions from or to them are unreliable.", "The lowest plasmon is taken as the first energy at which ε₁ rises through zero with an ε₂ under 2, or under 5 if that zero is sharp. The strongest peak of energy loss can lie far higher. Over 8 eV ε₁ often grazes zero, so the plasmon can be many eV wide, and another zero could have counted. Its energy hasn't been tested against measurement.", "The remaining notes are on the crystal's structure and ground state.", "r²SCAN puts Eu's filled 4f levels too high, which narrows the gap of a compound of divalent Eu or closes it, and its volume can be 5% too small. It also binds trivalent Eu too weakly, by about 0.6 eV for each Eu atom beyond its usual error, in our test against measurement.", "r²SCAN can choose the wrong magnetic order in a metal."], "values": {"unscreened_plasma_energy_of_free_electrons_eV": 4.23, "least_unscreened_plasma_energy_over_polarisations_eV": 3.91, "polarisation_of_plasmon_and_onset": "along c", "lowest_plasmon_eV": 15.34, "interband_onset_eV": null, "reflectance_percent": {"450 nm": 38, "550 nm": 43, "633 nm": 46, "650 nm": 45}, "permittivity_at_633_nm": {"ε1": 0.07, "ε2": 12}, "interband_ε2": {"0.5 eV": 71, "0.75 eV": 60, "1 eV": 24, "1.25 eV": 14, "1.5 eV": 11, "2 eV": 12, "3 eV": 11, "5 eV": 8.2}, "colour_CIELAB": {"L*": 72, "a*": 1, "b*": 5, "C*": 5}, "sunlight_absorbed_by_an_opaque_piece_percent": 44, "daylight_through_a_10_nm_film_percent": 37, "width_of_hyperbolic_range_eV": 0.0, "absorption_of_a_small_sphere_in_water_um2_per_um3": {"400 to 700 nm": 20, "700 to 1350 nm": 8.4}, "mean_interband_ε2_from_800_to_2500_nm": 35}, "structure": {"cell": {"a": 4.083, "c": 9.853}, "sites": [["Eu", "2a", 0, 0, 0], ["Cu", "4d", 0, 0.5, 0.25], ["Si", "4e", 0, 0, 0.3782]], "relaxed_in": "r²SCAN", "starting_structure": "a calculated one from the Materials Project"}, "ground_state": {"method": "r²SCAN", "program": "dft", "energy_above_hull_meV_per_atom": 0, "magnetic_order": "antiferromagnetic"}, "notes_on_the_results": {"notes": ["The free electrons' plasma energy is 4.23 eV (4.0 across c and 4.7 along c). The plasmon is given for light polarised along c, where the crystal conducts best. That polarisation's ε₁ first rises through zero at 1.94 eV, but with an ε₂ of 11 that is too damped to count as a plasmon. The lowest zero that is sharp, or has little loss, is the plasmon at 15.34 eV.", "Up to 8 eV, the mean ε₂ of the transitions between bands has a local peak of 13 at 4.2 eV. For light polarised along c, the ε₂ of the transitions between bands is already over 1 at 0.3 eV, the lowest energy that is looked at, so no onset is given. A clear window, in which it stays under 1 just above the plasmon, is looked for only where the plasmon lies under 5 eV.", "At 633 nm, by axis, ε is 0.06 + 13i across c and 0.08 + 11i along c. Depending on the polarisation, it reflects 46% across c and 44% along c, a contrast of 3 points by the unrounded values.", "The absorption of a small sphere of it in water has no strong, clear peak between 0.5 and 5 eV, but rises to 61 μm² per μm³ by 5 eV. The sphere's plasmon needs ε₁ near −3.5 and a small ε₂.", "From 2.29 eV to 2.60 eV, ε₁ is negative for one polarisation and positive for another, and that is the widest of several such stretches. But to count as hyperbolic it has to be larger in size than ε₂ in both, and no such range is 0.05 eV wide. Within that stretch it comes nearest at 2.44 eV, where ε is 1.8 + 10i across c and −0.53 + 12i along c."]}, "run_times": {"this_property": ["r²SCAN single point with independent-particle optics (10 atoms, 576 k-points, 74 empty bands, spin-polarised): 32 min on 16 vCPUs (AMD EPYC)."]}}